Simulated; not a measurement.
{"material": "amorphous Sb₂₂Te₆₅Se₁₃", "nominal_atomic_percent": {"Sb": 22.0, "Se": 13.0, "Te": 65.0}, "how_its_cells_were_made": "A learned potential (a NEP) cooled 6 melts of about 100 atoms (starting temperature 1200 K) at 0.7 to 2.1 K/ps, under 0.3 GPa, and another, PET-MAD, annealed them. VASP, in r²SCAN+rVV10 without spin, then relaxed each glass's atoms and volume at 0 K. The melts were cooled under a load, which was chosen to bring six trial glasses near their measured densities. So fast a quench leaves more disorder than a real glass has, and the composition may really crystallise or unmix.", "cell": "Number 4 of 6. One cell's values scatter about the glass's.", "atoms_in_the_cell": {"Sb": 22, "Se": 13, "Te": 65}, "structure": {"method": "A learned potential's quench, last relaxed in r²SCAN+rVV10 by our DFT code.", "cubic_cell_side_angstrom": 15.101, "positions_angstrom": {"Sb": [[8.44, 2.95, 4.98], [6.06, 3.78, 1.45], [11.13, 11.05, 8.75], [8.04, 10.79, 6.21], [5.47, 11.94, 1.52], [2.37, 1.73, 13.81], [8.78, 6.76, 2.97], [11.49, 9.46, 5.3], [11.28, 13.44, 11.97], [13.66, 0.3, 14.76], [4.11, 5.44, 4.55], [5.98, 0.07, 3.94], [2.06, 12.99, 15.02], [8.91, 2.31, 14.16], [4.46, 9.86, 10.58], [12.18, 5.43, 6.78], [0.47, 3.1, 6.94], [3.53, 14.49, 11.12], [7.16, 12.52, 10.81], [1.15, 7.14, 6.37], [4.08, 13.08, 7.23], [3.41, 6.39, 11.67]], "Se": [[2.46, 7.46, 4.17], [4.68, 0.99, 12.89], [5.89, 11.12, 8.81], [9.14, 9.73, 4.06], [5.87, 12.36, 4.02], [5.86, 2.86, 4.65], [3.86, 7.4, 9.37], [13.43, 12.69, 10.16], [9.26, 9.25, 7.95], [14.57, 5.38, 5.37], [3.67, 4.33, 14.51], [12.47, 13.12, 14.4], [7.15, 4.24, 14.16]], "Te": [[14.41, 12.77, 5.4], [9.54, 13.32, 9.28], [1.83, 5.04, 1.04], [12.21, 1.18, 11.8], [1.13, 8.42, 13.92], [13.4, 6.96, 12.38], [13.14, 5.21, 1.55], [4.18, 2.14, 8.18], [11.93, 13.21, 2.83], [13.65, 2.78, 3.08], [13.92, 10.58, 11.51], [6.32, 0.32, 1.07], [11.33, 12.23, 6.12], [11.05, 10.33, 11.89], [13.71, 0.31, 5.96], [12.1, 7.65, 14.84], [11.82, 2.76, 5.56], [14.72, 9.6, 6.35], [14.71, 10.65, 14.67], [8.68, 0.02, 4.75], [1.17, 3.01, 11.38], [13.79, 4.14, 8.99], [6.55, 3.66, 7.66], [0.33, 14.41, 1.71], [2.49, 3.35, 3.13], [10.25, 1.93, 8.03], [5.6, 6.5, 2.24], [2.04, 12.96, 4.6], [5.64, 9.45, 5.43], [2.88, 0.25, 5.9], [8.92, 3.86, 2.3], [8.16, 1.25, 11.66], [7.25, 9.76, 0.95], [8.5, 6.23, 5.74], [11.14, 7.28, 10.77], [7.08, 4.4, 10.34], [11.55, 6.53, 3.85], [10.23, 4.45, 9.18], [3.74, 9.13, 14.65], [9.31, 11.37, 15.06], [14.79, 3.93, 14.64], [12.14, 10.29, 2.63], [14.91, 10.21, 2.43], [5.69, 14.84, 9.06], [9.28, 13.31, 2.06], [4.5, 12.28, 12.54], [11.02, 4.0, 13.29], [1.77, 12.79, 8.85], [11.77, 1.12, 1.85], [3.42, 0.14, 1.29], [9.71, 6.27, 14.45], [7.98, 10.09, 12.14], [2.72, 4.69, 7.53], [6.01, 7.02, 6.7], [15.08, 6.62, 9.5], [8.57, 14.03, 13.23], [1.29, 1.24, 9.19], [12.75, 0.87, 9.0], [5.86, 7.24, 12.92], [3.33, 10.16, 2.11], [7.44, 7.62, 10.68], [0.89, 14.38, 12.83], [13.04, 8.28, 8.51], [4.49, 3.85, 11.26], [2.1, 10.06, 9.08]]}}, "density": {"method": "The volume that VASP's r²SCAN+rVV10 gave after the learned potential's quench.", "known_error": "It was about 4% under the measured density in 32 chalcogenide glasses and films.", "g_per_cm3": 5.79}, "thermal_conductivity": {"method": "Calculated by the harmonic theory of Allen and Feldman, in r²SCAN+rVV10 without spin, by our plane-wave PAW DFT code. That relaxed the cell's atoms again at its volume, to 0.003 eV/Å, and found its force constants by perturbation theory, at 300 eV and Γ. They were interpolated to 4×4×4 wavevectors. The long-ranged forces of the Born charges are left out in this cell, where the filled and empty levels at that k-point, which may be a defect's, lie within 0.5 eV, and the levels there are smeared by 0.05 eV. A mode's diffusivity sums its couplings to the others by the heat flux, and we gave that sum's delta function a Gaussian's standard deviation of 0.27 meV, which is four spacings of the lower half of the modes. The modes have Bose–Einstein statistics, and the structure is frozen at every temperature. Anharmonicity, the long free paths of sound waves, any electrons' heat and a film's interfaces are left out.", "known_error": "It usually reads low, and it failed its check on changes. For about 35 chalcogenide glasses and films at room temperature, it gave a median of about 0.75 of the measured value, and 0.6 to 1.15 for eight in ten. Most bulk selenides read about 0.7, as did Ge₂Sb₂Te₅, the best-measured film, while one laboratory's films and two Te-rich glasses mostly read high. It followed the changes among bulk Ge–Ga–Se glasses, but among like tellurides it did worse than assuming none. Other temperatures are unchecked, and many such glasses soften or crystallise below 600 K.", "at_300_k_w_per_m_k": 0.168, "along_x_y_and_z_at_300_k_w_per_m_k": [0.164, 0.177, 0.162], "by_temperature_w_per_m_k": {"100 K": 0.158, "150 K": 0.164, "200 K": 0.166, "250 K": 0.167, "300 K": 0.168, "400 K": 0.169, "500 K": 0.169, "600 K": 0.169}}, "notes_on_the_results": {"remarks": ["1 of the 6 melts showed Bragg peaks at first, and ended amorphous only when cooled again, faster."]}, "run_times": ["r²SCAN+rVV10 relaxation, perturbation theory and Allen–Feldman sums in our DFT code (100 atoms): 3,317 s on 16 vCPUs (AMD EPYC)."]}